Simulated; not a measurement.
{"material": "amorphous SiO₂/largely crystalline HfO₂ with an oxide layer of 50% Li and 50% Ta", "family": "dipole layers between amorphous silica and largely crystalline hafnia", "design": {"dopant": "Li", "codopant": "Ta", "share": 50}, "added_cations_1e14_per_cm2": {"Li": 3.63, "Ta": 3.63}, "method": "Learned potentials made this structure. NEP89 quenched the two films, and PET-MAD relaxed them, and then, with every mass set to 25 u, melted the middle of the stack at 5000 K, held it at 3200 K for 4.5 ps, cooled it to 1400 K in 9 ps and then to 100 K, and relaxed it. r²SCAN at 500 eV (PAW, Γ point, dipole correction) then relaxed it for up to 12 steps, towards 0.12 eV/Å. Atoms tagged 0 stayed where the potentials put them, and those tagged 2 moved as one body. The undoped stacks' and crystalline oxides' values were calculated beforehand in the DFT code, with the same PAW files. A threshold shift is the vacuum step of a blank, which is the same stack with a layer of HfO₂, less this stack's.", "check_against_measurements": "This method missed its check: for six elements, differences between mean shifts were 0.32 V off, where 0.25 was allowed and predicting no change gives 0.44. That supports a large change's direction, and not its size. The other quantities are unchecked. No measured shift was compared for Li.", "limits": "There is no silicon channel, gate metal or fixed charge, and the layer was put at the interface by hand. The potentials have no explicit long-range electrostatics. PET-MAD's energies favour large dipoles more than r²SCAN's do, so it probably exaggerates differences between layers. The slab's free faces can set its gap. The melt's height is fixed by an assumed volume for each oxide, which the added thickness mostly repeats.", "note": "This is one small glass. Its step scatters from glass to glass by 0.6 to 1.2 V, depending on the layer, so only the mean of many is a prediction. A state's shares are as the DFT code divides it among the atoms, and another division would give other shares.", "zero_of_the_shifts": "The blank only adds HfO₂ to HfO₂, which should shift nothing, yet its vacuum step lies 0.26 ± 0.05 V from that of the stack with no layer, for an unknown cause. So the zero of these shifts is unsure by about that much, and those from the blank were mostly more negative than the measured ones.", "threshold_shift_of_all_cells_V": {"mean": -0.584, "standard_error": 0.069, "cells": 128, "mean_from_the_stack_with_no_layer": -0.319}, "r2SCAN": {"vacuum_step_hafnia_less_silica_eV": 0.137, "slab_gap_eV": 3.677, "highest_filled_state_shares": {"O": 0.95, "Si": 0.0, "Hf": 0.05, "Ta": 0.0, "Li": 0.0}, "lowest_empty_state_shares": {"O": 0.36, "Si": 0.01, "Hf": 0.08, "Ta": 0.54, "Li": 0.01}, "threshold_shift_V": -1.488, "largest_force_left_eV_per_angstrom": 0.071, "dopants": {"Li": {"effective_coordination_number": 3.02, "oxygen_bond_angstrom": 1.899, "share_of_its_oxygens_on_Si": 0.25, "share_of_its_oxygens_on_Hf": 0.67}, "Ta": {"effective_coordination_number": 4.77, "oxygen_bond_angstrom": 1.922, "share_of_its_oxygens_on_Si": 0.11, "share_of_its_oxygens_on_Hf": 0.74}}, "Si_O_Si_bridges": 46, "oxygens_on_one_Si": 4, "O_O_bonds": 0}, "structure_from_the_learned_potentials": {"cell_angstrom": [10.5, 10.5, 28.0], "elements": "O O O O Si O O Si O Si O Si O O O O O Si Si O O Si Si Si O Si O O O Si O O O Si Si O O O Si O Si O O Si O Si O O Si O O O O O Si O O O O O O Si O Si Si O O O Si O O Si O O Hf O O O O O Hf O Hf Hf O O O Hf Hf O Hf Hf O O Hf Hf O O O O O O O O O Hf O O Hf Hf O O O O O O O Hf O O O Hf Hf Hf O Hf Hf O O O Hf O O O Hf O O O Hf O Hf O Hf O Ta O Li O O O Li O O O Ta O O Li Li O O Ta Ta O", "tags": "11101010110011101010101001111111010100000111000000000001100111001111000111221212221211212222211111112212122121221211212111211122221221122111212211111111111111111111", "positions_angstrom": [[0.314, 4.504, 10.052], [7.63, 8.181, 9.562], [9.886, 2.39, 11.85], [5.884, 2.443, 5.31], [0.74, 1.683, 11.269], [0.564, 1.267, 5.225], [7.156, 1.878, 11.744], [8.22, 1.629, 8.11], [8.841, 6.024, 9.165], [4.012, 5.716, 11.186], [4.979, 0.571, 7.075], [3.121, 4.092, 7.492], [0.84, 5.314, 14.167], [0.42, 9.263, 9.548], [0.925, 8.106, 11.866], [8.508, 2.124, 5.07], [9.035, 9.219, 11.476], [9.2, 8.319, 5.687], [1.434, 8.25, 8.799], [8.0, 7.351, 5.081], [5.713, 1.031, 9.594], [5.835, 0.018, 8.328], [7.545, 8.595, 11.16], [1.862, 1.843, 8.587], [3.276, 1.653, 5.441], [4.332, 7.786, 8.888], [8.553, 1.932, 9.627], [2.869, 4.952, 8.858], [9.75, 6.07, 11.829], [1.609, 5.447, 9.772], [8.263, 4.181, 10.931], [0.952, 6.758, 9.162], [7.012, 6.582, 7.358], [9.391, 5.264, 10.469], [3.934, 6.487, 5.979], [2.937, 8.472, 9.375], [9.583, 1.3, 7.306], [5.411, 6.386, 5.285], [4.66, 1.943, 6.259], [0.157, 7.94, 5.038], [6.974, 6.236, 5.757], [0.756, 0.162, 11.772], [3.176, 2.051, 9.58], [8.438, 2.591, 11.08], [1.915, 0.639, 7.495], [9.534, 1.0, 5.703], [1.792, 3.168, 7.624], [2.84, 7.321, 5.12], [8.152, 7.243, 8.318], [7.395, 0.229, 7.922], [2.162, 9.77, 5.234], [4.149, 7.168, 7.421], [7.429, 4.682, 5.438], [3.195, 5.057, 6.204], [1.643, 8.293, 5.617], [4.562, 1.421, 11.8], [4.702, 6.597, 9.952], [9.048, 9.944, 5.436], [7.467, 2.858, 7.352], [7.144, 7.406, 12.165], [4.247, 4.048, 11.167], [6.011, 0.877, 11.17], [4.41, 3.12, 7.349], [1.981, 0.748, 5.85], [3.557, 2.556, 11.092], [0.684, 1.686, 9.658], [5.361, 9.032, 8.718], [2.066, 2.482, 11.855], [7.337, 3.072, 5.744], [9.196, 7.953, 7.29], [1.437, 8.235, 7.214], [0.123, 9.295, 11.153], [2.695, 9.17, 16.896], [0.602, 8.802, 19.233], [2.237, 0.53, 22.534], [0.485, 6.929, 22.959], [4.187, 1.904, 14.788], [2.241, 9.777, 20.95], [7.717, 0.574, 18.932], [5.738, 9.784, 20.947], [9.236, 0.532, 22.532], [5.738, 7.257, 21.148], [9.197, 9.391, 18.772], [5.737, 0.534, 22.531], [9.313, 5.235, 16.551], [9.862, 2.927, 14.737], [5.737, 2.007, 21.141], [5.949, 10.176, 18.922], [7.488, 8.371, 21.43], [7.488, 4.489, 22.904], [5.737, 5.784, 22.535], [0.489, 3.117, 21.432], [3.989, 4.488, 22.907], [0.432, 2.907, 19.246], [7.89, 6.776, 16.398], [0.323, 1.62, 16.368], [1.182, 7.03, 16.839], [1.859, 5.086, 18.082], [7.324, 8.544, 19.296], [4.186, 3.718, 17.012], [0.487, 4.487, 22.904], [9.238, 7.252, 21.138], [9.141, 8.338, 17.004], [7.49, 6.931, 22.957], [4.473, 5.861, 18.891], [7.488, 3.121, 21.43], [2.237, 7.25, 21.144], [5.643, 9.532, 17.044], [3.986, 8.369, 21.434], [9.038, 2.193, 18.896], [7.488, 9.739, 22.905], [0.486, 9.736, 22.901], [7.403, 3.274, 19.317], [2.238, 2.0, 21.143], [3.942, 6.893, 16.419], [3.784, 8.424, 19.245], [3.985, 6.93, 22.962], [5.69, 4.303, 18.523], [9.239, 2.003, 21.143], [6.878, 6.057, 17.839], [4.127, 3.182, 19.378], [2.442, 3.167, 18.316], [3.987, 3.12, 21.432], [0.756, 5.159, 16.27], [7.707, 5.412, 14.664], [2.48, 10.083, 18.797], [2.237, 5.78, 22.536], [5.737, 4.535, 20.949], [3.987, 1.68, 22.958], [3.989, 9.738, 22.908], [0.524, 8.611, 15.787], [7.486, 1.681, 22.956], [9.235, 9.78, 20.947], [0.488, 0.018, 15.293], [2.963, 6.817, 18.16], [9.238, 4.53, 20.946], [0.487, 1.678, 22.962], [5.067, 4.774, 14.283], [6.159, 6.394, 13.662], [9.029, 2.57, 16.964], [9.237, 5.783, 22.53], [4.159, 9.208, 14.234], [0.488, 8.366, 21.43], [2.24, 4.529, 20.951], [4.391, 8.652, 15.962], [4.177, 0.523, 19.021], [0.435, 3.576, 13.391], [6.95, 2.7, 14.506], [10.027, 0.507, 17.968], [6.461, 9.838, 11.425], [4.067, 0.524, 13.686], [6.259, 7.568, 15.242], [6.664, 3.64, 16.75], [2.368, 5.79, 11.168], [8.238, 3.621, 15.451], [1.618, 7.894, 14.268], [9.604, 7.617, 14.525], [5.96, 7.07, 19.146], [3.131, 8.072, 13.105], [1.955, 1.248, 17.715], [4.453, 6.526, 12.497], [5.158, 3.287, 15.388], [0.271, 6.894, 13.279], [1.484, 3.29, 16.357]]}, "structure_after_r2SCAN": {"cell_angstrom": [10.5, 10.5, 28.0], "elements": "O O O O Si O O Si O Si O Si O O O O O Si Si O O Si Si Si O Si O O O Si O O O Si Si O O O Si O Si O O Si O Si O O Si O O O O O Si O O O O O O Si O Si Si O O O Si O O Si O O Hf O O O O O Hf O Hf Hf O O O Hf Hf O Hf Hf O O Hf Hf O O O O O O O O O Hf O O Hf Hf O O O O O O O Hf O O O Hf Hf Hf O Hf Hf O O O Hf O O O Hf O O O Hf O Hf O Hf O Ta O Li O O O Li O O O Ta O O Li Li O O Ta Ta O", "tags": "11101010110011101010101001111111010100000111000000000001100111001111000111221212221211212222211111112212122121221211212111211122221221122111212211111111111111111111", "positions_angstrom": [[0.36, 4.515, 10.014], [7.639, 8.252, 9.484], [9.828, 2.339, 11.823], [5.884, 2.443, 5.31], [0.709, 1.725, 11.268], [0.564, 1.267, 5.225], [7.089, 1.919, 11.708], [8.22, 1.629, 8.11], [8.856, 6.06, 9.204], [4.098, 5.704, 11.198], [4.979, 0.571, 7.075], [3.121, 4.092, 7.492], [1.408, 5.396, 14.025], [0.419, 9.354, 9.438], [0.891, 8.131, 11.63], [8.508, 2.124, 5.07], [9.032, 9.402, 11.352], [9.2, 8.319, 5.687], [1.443, 8.285, 8.798], [8.0, 7.351, 5.081], [5.685, 1.032, 9.581], [5.835, 0.018, 8.328], [7.595, 8.671, 11.074], [1.862, 1.843, 8.587], [3.276, 1.653, 5.441], [4.332, 7.798, 8.883], [8.517, 1.963, 9.617], [2.89, 4.953, 8.858], [9.908, 6.012, 11.846], [1.651, 5.476, 9.783], [8.281, 4.211, 10.935], [0.994, 6.785, 9.172], [7.012, 6.582, 7.358], [9.445, 5.27, 10.489], [3.934, 6.487, 5.979], [2.95, 8.509, 9.362], [9.583, 1.3, 7.306], [5.411, 6.386, 5.285], [4.66, 1.943, 6.259], [0.157, 7.94, 5.038], [6.974, 6.236, 5.757], [0.816, 0.193, 11.72], [3.176, 2.034, 9.567], [8.404, 2.609, 11.083], [1.915, 0.639, 7.495], [9.534, 1.0, 5.703], [1.792, 3.168, 7.624], [2.84, 7.321, 5.12], [8.152, 7.243, 8.318], [7.395, 0.229, 7.922], [2.162, 9.77, 5.234], [4.149, 7.168, 7.421], [7.429, 4.682, 5.438], [3.195, 5.057, 6.204], [1.643, 8.293, 5.617], [4.522, 1.4, 11.783], [4.709, 6.612, 9.942], [9.048, 9.944, 5.436], [7.467, 2.858, 7.352], [7.324, 7.399, 12.006], [4.258, 4.029, 11.124], [5.982, 0.876, 11.158], [4.41, 3.12, 7.349], [1.981, 0.748, 5.85], [3.556, 2.549, 11.066], [0.678, 1.739, 9.652], [5.364, 9.03, 8.694], [2.06, 2.54, 11.84], [7.337, 3.072, 5.744], [9.196, 7.953, 7.29], [1.437, 8.235, 7.214], [0.12, 9.385, 11.046], [3.432, 9.232, 16.757], [1.286, 8.842, 19.005], [2.921, 0.607, 22.318], [1.169, 7.006, 22.742], [4.958, 1.698, 14.806], [2.925, 9.854, 20.734], [8.404, 0.632, 18.712], [6.422, 9.861, 20.73], [9.92, 0.609, 22.316], [6.422, 7.334, 20.931], [9.878, 9.448, 18.576], [6.421, 0.611, 22.315], [9.924, 5.319, 16.304], [10.53, 2.962, 14.533], [6.421, 2.084, 20.925], [6.635, 10.233, 18.707], [8.173, 8.448, 21.214], [8.172, 4.566, 22.687], [6.421, 5.861, 22.319], [1.173, 3.194, 21.216], [4.673, 4.565, 22.691], [1.113, 2.988, 19.021], [8.497, 6.856, 16.14], [1.023, 1.681, 16.21], [1.848, 7.146, 16.527], [2.495, 5.207, 17.88], [8.013, 8.597, 19.082], [4.857, 3.786, 16.791], [1.172, 4.564, 22.688], [9.922, 7.329, 20.922], [9.771, 8.414, 16.791], [8.175, 7.008, 22.741], [5.117, 5.939, 18.65], [8.172, 3.198, 21.214], [2.922, 7.327, 20.928], [6.389, 9.559, 16.832], [4.67, 8.446, 21.218], [9.703, 2.259, 18.703], [8.172, 9.816, 22.689], [1.17, 9.813, 22.685], [8.081, 3.344, 19.098], [2.922, 2.077, 20.927], [4.568, 6.948, 16.196], [4.493, 8.507, 19.048], [4.67, 7.007, 22.746], [6.347, 4.366, 18.314], [9.923, 2.08, 20.927], [7.512, 6.104, 17.583], [4.79, 3.262, 19.158], [3.095, 3.28, 18.123], [4.671, 3.197, 21.216], [1.38, 5.25, 16.114], [8.218, 5.429, 14.482], [3.183, 10.18, 18.6], [2.921, 5.857, 22.32], [6.421, 4.612, 20.732], [4.671, 1.757, 22.742], [4.673, 9.815, 22.691], [1.046, 8.675, 15.541], [8.171, 1.758, 22.74], [9.919, 9.857, 20.731], [1.216, 0.092, 15.114], [3.615, 6.928, 17.958], [9.923, 4.606, 20.73], [1.172, 1.755, 22.746], [5.612, 4.586, 14.025], [6.577, 6.292, 13.536], [9.73, 2.646, 16.774], [9.921, 5.86, 22.314], [4.695, 9.214, 14.074], [1.173, 8.443, 21.213], [2.924, 4.606, 20.735], [5.078, 8.705, 15.787], [4.882, 0.604, 18.789], [1.384, 3.609, 13.458], [7.654, 2.713, 14.312], [10.726, 0.569, 17.784], [6.449, 9.838, 11.383], [4.218, 0.493, 13.735], [6.811, 7.562, 15.02], [7.329, 3.595, 16.572], [2.434, 5.829, 11.189], [8.921, 3.657, 15.264], [2.014, 8.008, 13.907], [10.047, 7.633, 14.39], [6.626, 7.135, 18.934], [3.7, 7.98, 13.121], [2.656, 1.35, 17.517], [4.69, 6.424, 12.493], [5.851, 3.194, 15.237], [0.651, 6.889, 13.101], [2.147, 3.388, 16.138]]}, "run_times": ["melt and quench of 2 cells with the learned potential PET-MAD, 64 runs (164 atoms): 1,994 to 6,087 s each on 4 vCPUs (AMD EPYC, Intel Xeon).", "r²SCAN relaxation, 128 runs (164 atoms): 133 to 857 s each on 16 vCPUs (AMD EPYC, Intel Xeon).", "HSE06 single point, 4 runs (164 atoms): 592 to 781 s each on 16 vCPUs (AMD EPYC, Intel Xeon)."]}